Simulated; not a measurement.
{"formula": "NaTlNpCl6", "space_group": "P-31c", "property": "relaxed structure and formation energy", "method": {"name": "r²SCAN+rVV10", "program": "dft", "known_error": "On compounds of Pa to Cm in our tests, with or without rVV10, it missed over 50 measured formation enthalpies by 0.07 to 0.08 eV per atom and 147 volumes by 2.2% on average."}, "notes": ["A learned potential took the relaxation's first steps, and DFT finished it. No distortion of lower symmetry was looked for, except any that an order of spins or orbitals brings, so the crystal may be unstable against one.", "The values with spin–orbit coupling rest on a further run, with no atom moved and the spins started along c. All the others leave it out. With Pa to Cm we haven't tested the coupling's effect on the formation energy against measurement, and it can differ much between functionals and between programs.", "The hull is built from a list of measured and predicted phases of these elements, in the same method. Most of those were relaxed by a learned potential and then loosely by DFT, which in a few left the potential's cell as it was.", "In our tests the cohesive energies of Th to Cm missed by up to 1 eV per atom.", "Without spin–orbit coupling, which lowers free atoms of Tl, Pb, Bi and Po, the cohesive energy is too high.", "The formation energy is relative to bcc Na, hcp Tl, α-Np and Cl₂ molecules.", "Our list of phases has no other structure of this formula, so none was compared.", "A partly filled 5f shell has several states in r²SCAN, and a calculation can end in one that is up to 0.1 eV per atom above the lowest, with another gap and another ranking of the magnetic orders.", "The moments on neptunium are the spins alone, without the orbital moment, which opposes the spin and is usually as large or larger. The real moments on neptunium, and their order, may be quite different, or they may vanish.", "Neptunium has no stable isotope, so this crystal is radioactive.", "With spin–orbit coupling a gap in r²SCAN+rVV10 is usually too narrow, so it needn't be nearer the real one than the gap without.", "r²SCAN+rVV10 can choose the wrong magnetic order, or give one to a crystal that really has none."], "caution": "Some of these results are doubtful; see the notes after them.", "structure": {"cell": {"a": 7.057, "c": 12.997}, "sites": [["Na", "2c", "1/3", "2/3", 0.25], ["Tl", "2b", 0, 0, 0], ["Np", "2d", "2/3", "1/3", 0.25], ["Cl", "12i", 0.0172, 0.3784, 0.6345]], "relaxed_in": "r²SCAN+rVV10", "before_relaxation": {"source": "a calculated one from the Alexandria database", "space_group": "P-31c", "cell": {"a": 7.185, "c": 13.688}, "sites": [["Na", "2c", "1/3", "2/3", 0.25], ["Tl", "2b", 0, 0, 0], ["Np", "2d", "2/3", "1/3", 0.25], ["Cl", "12i", 0.0242, 0.3781, 0.6404]]}}, "values": {"formation_energy_eV_per_atom": -1.982, "energy_above_hull_meV_per_atom": 19, "cohesive_energy_eV_per_atom": 3.79, "band_gap_eV": 1.76, "gap_is_direct": false, "least_direct_gap_eV": 1.77, "density_g_per_cm3": 4.01, "volume_Å3_per_atom": 31.14, "magnetic_order": "ferromagnetic", "kind_of_order_is_decided_in_this_method": false, "net_moment_μB_per_formula_unit": 3.0, "formation_energy_with_spin_orbit_eV_per_atom": -1.959, "band_gap_with_spin_orbit_eV": 1.57, "dimensions_of_bonding": 3, "is_polar": false, "nearest_neighbours_Å": {"Np–Cl": 2.61, "Na–Cl": 2.77, "Tl–Cl": 3.14}, "neighbours": {"Na": "6 Cl at 2.77 Å [NaCl₆ octahedron, angles 79 to 95°]", "Tl": "6 Cl at 3.14 Å [TlCl₆ octahedron]", "Np": "6 Cl at 2.61 Å [NpCl₆ octahedron, angles 85 to 95°]", "Cl": "1 Np at 2.61 Å, 1 Na at 2.77 Å and 1 Tl at 3.14 Å"}, "lowest_mixture_of_other_formulas": [{"formula": "Na2NpCl6", "space_group": "P4_2/mnm", "share_of_atoms": 0.5, "formation_energy_eV_per_atom": -2.19, "structure_is_from": "Alexandria"}, {"formula": "Tl2NpCl6", "space_group": "P2_1/c", "share_of_atoms": 0.5, "formation_energy_eV_per_atom": -1.813, "structure_is_from": "Alexandria"}], "energy_above_that_mixture_meV_per_atom": 19}, "notes_on_the_results": {"notes": ["Through its 6 Cl, Na shares edges with 3 Np, and corners with 6 Tl. Through its 6 Cl, Tl shares corners with 6 Na and 6 Np. Through its 6 Cl, Np shares edges with 3 Na, and corners with 6 Tl.", "The magnetic order is undecided, since the lowest states are too close to rank with confidence. The spins lie 7.1 Å or more apart and hardly couple, so they would be paramagnetic at all but the lowest temperatures.", "The gap depends on the order: in r²SCAN+rVV10 and on the same k-points, another state, with opposed spins and no net moment, has a gap that is 0.07 eV wider.", "The band gap is indirect, from Γ to a point near k = (0.33, 0.33, 0.42). Both edges of the gap belong to the majority spin. The least direct gap within one spin lies at a point near k = (0.67, −0.33, 0.42). r²SCAN puts the filled 5f levels of neptunium too high and the empty ones too low, so the real gap may be much wider than r²SCAN's, as it was by 1.5 to 2 eV in our tests of three dioxides. Here k is in the reciprocal axes of the conventional cell."]}, "run_times": {"relaxation_and_ground_state": ["The learned potential PET-OMat, first guess at the structure, which DFT may not use (18 atoms): 7 s on 4 vCPUs (AMD EPYC).", "r²SCAN+rVV10 single point, 5 runs (spin-polarised): from 28 s (36 atoms, 6 k-points, light settings) to 62 s (36 atoms, 16 k-points, light settings) on 16 vCPUs (Intel Xeon), summing to 3.1 min.", "r²SCAN+rVV10 single point, 5 runs (18 atoms, light settings): from 28 s (12 k-points) to 69 s (32 k-points, spin-polarised) on 4 vCPUs (Intel Xeon), summing to 4.2 min.", "r²SCAN+rVV10 relaxation, 3 runs (18 atoms, spin-polarised): from 45 s (75 k-points, 2 steps) to 3.9 min (32 k-points, 11 steps) on 16 vCPUs, summing to 5.4 min.", "r²SCAN+rVV10 single point with band energies, 3 runs (18 atoms, spin-polarised): from 34 s (12 k-points, bands at 11 k-points) to 60 s (75 k-points, bands at 23 k-points) on 16 vCPUs (Intel Xeon), summing to 2.4 min.", "r²SCAN+rVV10+SOC single point with band energies, 2 runs (18 atoms, 12 k-points): 3.6 min (bands at 11 k-points) and 6.2 min (with a search for the band edges over many further k-points) on 16 vCPUs.", "Together these used 5.8 vCPU-hours."]}}